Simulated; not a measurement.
{"fragment": "AlHCp", "formula": "AlC5H6", "abbreviations": {"Cp": "cyclopentadienyl, C5H5"}, "face": "θ-CuAl₂(001)", "about": "Part of a network of reactions for the thermal atomic layer deposition of CuAl2 on itself. The slab was cut from the crystal at rev-vdW-DF2's lattice (a = 6.044, c = 4.870 Å), and is 7.1 Å thick, with its lowest 55% of atoms held and Al outermost. In rev-vdW-DF2 it had the lowest surface energy of 29 endings of 9 low-index faces that aren't polar, each in its smallest cell, at chemical potentials midway between those of the film's equilibria with its two neighbouring solids. In rev-vdW-DF2's tests of this slab with Cl, CO and an adatom, a finer k-mesh than the energies' moved an energy of adsorption by up to 0.07 eV (5.8%), a wider cell (where the site was the same) by 0.02 eV (1.8%), and more held layers by 0.10 eV (8.0%), where the percentages are of those energies' mean size. The film is taken to be this form of the crystal, though it may grow in another, or be amorphous.", "method": "Plane-wave PAW DFT. rev-vdW-DF2 made the structures and vibrations, from starts that learned potentials proposed, and r²SCAN+rVV10, optB88-vdW and RPBE are single points on those structures. optB88-vdW is close kin to rev-vdW-DF2, so their agreement shows little, and RPBE has no dispersion, so it binds large fragments too weakly. A star marks what is adsorbed. Each fragment is alone in its cell on a clean face, where a film that grows is crowded and rough. Energies are electronic, with no zero-point energy unless they say so. The slab is Al64Cu24, with its lowest 48 atoms held, in a cell of 1.46 nm² by 25 Å, with a dipole correction. Its k-mesh is 3×3 for structures and 3×3 for energies, which are extrapolated from a Gaussian smearing of 0.2 eV. Each energy had a search for lower electronic states. rev-vdW-DF2's also tested for a magnet, and the other methods have spin only where it found one. Free molecules and solids were relaxed in rev-vdW-DF2 too, in cells and meshes of their own, and each method has one cutoff for them and the slab. Atoms count as bonded within 1.22 times the sum of their covalent radii plus 0.1 Å, and hollows of different stacking aren't told apart. Wavenumbers are with the slab held still, so by the reduced mass the stretch of a bond to one of its atoms is too low, by up to about half where that atom is much the lighter.", "search": "The learned potential PET-MAD relaxed 112 starts, which were made by docking it at random sites. It then tried 96 changes to the lowest. Another learned potential relaxed 144 more starts. DFT relaxed 5 of the proposed structures.", "known_errors": ["Against 9 binding energies of H, O and small molecules on Ru, Rh and Ir, derived from measurements, the mean absolute error was 0.33 eV (29% of the mean size) in rev-vdW-DF2, 0.49 (43%) in r²SCAN+rVV10, 0.33 (29%) in optB88-vdW and 0.29 (25%) in RPBE. In rev-vdW-DF2, all of them were too strong. RPBE's error is mostly that of NH₃ and two alkanes, which it binds too weakly or not at all. In rev-vdW-DF2, 7 differences between them of over 0.2 eV (0.61 on average) were 25% off, and 100% had the right sign. So rev-vdW-DF2 missed our pass mark (0.2 eV and 25%, with differences under 50% off and 85% right in sign). Trends between faces are barely tested. No measured case had a halogen, a precursor or a large ligand, or was on Mo or a compound.", "In all 26 whole reactions that were checked against tabulated enthalpies (of metal halides, carbonyls and RuO₄), all four methods put the way from the gaseous precursor to the film too far uphill, by a mean 1.6 to 1.9 eV a molecule (47% to 57% of the mean size). Their spread doesn't show this error, and how it's shared among the steps is unknown.", "A random 75 early fragments were searched again, about three times as hard and from another seed. In rev-vdW-DF2 that found a state over 0.1 eV lower (3% of a mean formation energy) in 6 of them, by at most 0.8 eV. The larger ones among them had had about 50 to 65 starts on PET-MAD, where later ones have 112."], "first_starts_that_became_something_else_on_PET-MAD": {"Al(Cp)* + H*": 1, "Al(CpH)*": 1, "AlH* + (Cp)*": 1, "Al(CH2CHCHCHCH)*": 1}, "formation_energy_eV": {"reaction": "Al(solid) + 5 CH4(g) → AlH(Cp)* + 7 H2(g)", "rev-vdW-DF2": 5.1, "r²SCAN+rVV10": 5.8, "optB88-vdW": 4.93, "RPBE": 6.15, "range": "1.22 eV, 22% of their mean size (0.87 eV without RPBE)", "signs": "agree"}, "in_rev-vdW-DF2": {"bonded": "Al to 3 Al; H to 1 Al", "bonds_to_the_slab_Å": {"Al1–Al(s)": [2.6, 2.79, 2.83], "H12–Al(s)": [1.72]}, "own_bonds_Å": {"Al1–C2": 2.18, "Al1–C4": 2.26, "C2–C4": 1.43, "Al1–C6": 2.43, "C4–C6": 1.42, "Al1–C8": 2.45, "C6–C8": 1.41, "Al1–C10": 2.3, "C2–C10": 1.43, "C8–C10": 1.42, "Al1–H12": 1.86}, "bader_charge_e": -0.57, "bader_charges_e": {"Al1": 1.04, "C2": -0.28, "C4": -0.25, "C6": -0.14, "C8": -0.14, "C10": -0.22}, "work_function_eV": {"clean": 4.06, "with_it": 3.82}, "largest_move_of_a_slab_atom_Å": 0.35, "wavenumbers_cm-1": "32 36 42 105 108 165 180 208 423 515 586 590 768 775 801 833 838 867 877 936 998 1000 1048 1053 1115 1244 1336 1340 1353 1416 1422 3121 3128 3138 3142 3152", "poses_and_their_eV_above_it_on_the_structures_mesh": [["Al to 3 Al; H to 1 Al", 0.0], ["Al to 4 Al and 1 Cu; C to 1 Al (×2); H to 1 Al", 0.17], ["Al to 3 Al and 1 Cu; C to 1 Al (×3); H to 1 Al", 0.18]], "structure_Å": "Al1 0.00 0.00 2.24; C2 0.98 -0.67 4.07; H3 1.23 -1.73 4.13; C4 -0.24 -0.05 4.48; H5 -1.10 -0.57 4.91; C6 -0.12 1.35 4.26; H7 -0.91 2.08 4.42; C8 1.15 1.60 3.70; H9 1.51 2.57 3.36; C10 1.84 0.37 3.57; H11 2.84 0.22 3.17; H12 -0.54 -1.74 1.89; Al(s) -1.17 1.25 0.28; Al(s) -0.28 -1.89 0.20; Al(s) 1.64 0.06 -0.07"}, "run_times": ["a search for a fragment's poses with the learned potential PET-MAD (100 atoms): 804 s on 16 vCPUs (AMD EPYC).", "relaxations with a learned potential, and not DFT (100 atoms): 22 s on one shared H100.", "rev-vdW-DF2 relaxation of a slab, 6 runs (88 to 100 atoms): 45 to 788 s each on 16 vCPUs (AMD EPYC, Intel Xeon).", "rev-vdW-DF2 single point on a slab, with a search for lower electronic states, 3 runs (88 to 100 atoms): 29 to 596 s each on 16 vCPUs (AMD EPYC, Intel Xeon).", "r²SCAN+rVV10 single point on a slab, with a search for lower electronic states, 2 runs (88 to 100 atoms): 112 to 126 s each on 16 vCPUs (AMD EPYC).", "optB88-vdW single point on a slab, with a search for lower electronic states, 2 runs (88 to 100 atoms): 32 to 72 s each on 16 vCPUs (AMD EPYC, Intel Xeon).", "RPBE single point on a slab, with a search for lower electronic states, 2 runs (88 to 100 atoms): 34 s each on 16 vCPUs (AMD EPYC).", "rev-vdW-DF2 force constants of an adsorbate by finite differences in the DFT code, 2 runs (100 atoms): 958 to 1,629 s each on 16 vCPUs (AMD EPYC, Intel Xeon)."]}